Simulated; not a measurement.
{"formula": "Rb3KZn2F9", "space_group": "P-3m1", "property": "orbital make-up of the electronic states", "method": {"name": "r²SCAN, with Löwdin's projections of the states", "program": "our DFT code", "known_error": "In our tests on 61 crystals, our DFT code and VASP agreed within 0.05 eV on a centre and 1 point on a share nine times in ten, but another choice of orbitals often changes a share by 10 to 60% of itself, and typically moves a centre by 0.1 eV, or by 0.3 for an early metal's d and 0.7 for a metal's p."}, "notes": ["Our DFT code projects the states on free atoms' orbitals, made orthogonal by Löwdin's method, and our own script averages over energy, so counts and shares are approximate.", "A shell's centre is the mean energy of the middle 80% of its filled states, over all its element's atoms, and its marks are the means around their 10% and 90% points. Its count includes its share of the bonds, so a formally empty shell has one too.", "What a shell has below the lowest energy that is counted, as in the 2s bands of N, O and F, is left out, so its count can be short.", "In our tests against measurement (in arXiv:1505.05245 and arXiv:2007.11150), r²SCAN put the d states of Zn and Cd 1.6 to 3.2 eV too high.", "Energies are from the Fermi level, and states are counted down to −12 eV, or −17 for Rb 4p, K 3p and Zn 3d. A shell may have gaps between its marks, so its centre is a mean and needn't be a level. Weight in a distant band can pull a mark far out, and the centre too.", "Densities of states are of both spins, and are converged to about 5%, except beside narrow peaks and in dips. Those at the Fermi level are averaged over about 0.1 eV, so beside a steep edge they take in its tail.", "The empty d shells of Rb and K aren't projected on, though those of Ca, Sr and Ba are. So the other atoms' figures take in part of that weight, and can read up to about a fifth higher than they would beside one of those three.", "The rest of the states lies in shells that aren't named, such as most elements' outer s, or in no orbital, as between the atoms. Most metals' empty p shells aren't projected on, so their neighbours' counts and shares take in part of that weight.", "These states are calculated without spin–orbit coupling, which would split Rb 4p.", "The remaining notes are on the crystal's structure and ground state.", "Without a U, r²SCAN can turn an insulating oxide or halide with moments into a metal.", "r²SCAN can give a metal moments that are too large, or that the real one lacks, and can choose the wrong order."], "caution": "The crystal's structure or ground state is in some doubt; see the notes after the results.", "values": {"filled_shells": {"Rb 4p": {"electrons_per_atom": 6.0, "centre_eV": -7.69, "lower_mark_eV": -8.0, "upper_mark_eV": -7.2}, "K 3p": {"electrons_per_atom": 6.0, "centre_eV": -9.9, "lower_mark_eV": -10.0, "upper_mark_eV": -9.4}, "Zn 3d": {"electrons_per_atom": 9.8, "centre_eV": -4.07, "lower_mark_eV": -5.1, "upper_mark_eV": -1.3}, "F 2p": {"electrons_per_atom": 5.8, "centre_eV": -1.89, "lower_mark_eV": -4.3, "upper_mark_eV": -0.9}}, "states_at_the_fermi_level_per_eV_per_atom": 0.27, "mean_states_per_eV_per_atom_in_ranges_from_the_fermi_level": {"−1.5 to 0 eV": 1.09, "−0.3 to 0 eV": 0.17, "0 to 0.3 eV": 0.22, "0 to 1.5 eV": 0.044}, "shares_at_the_fermi_level_percent": {"F 2p": 69, "Zn 3d": 29, "the rest": 2}, "states_at_the_fermi_level_per_eV_per_atom_of_its_element": {"Zn 3d": 0.58, "F 2p": 0.31}}, "structure": {"cell": {"a": 5.987, "c": 7.655}, "sites": [["Rb", "1a", 0, 0, 0], ["Rb", "2d", "1/3", "2/3", 0.3308], ["K", "1b", 0, 0, 0.5], ["Zn", "2d", "1/3", "2/3", 0.853], ["F", "3e", 0.5, 0, 0], ["F", "6i", 0.1811, 0.8189, 0.7086]], "relaxed_in": "r²SCAN", "starting_structure": "a calculated one from the Alexandria database"}, "ground_state": {"method": "r²SCAN", "program": "our DFT code", "energy_above_hull_meV_per_atom": 11, "magnetic_order": "ferromagnetic", "kind_of_order_is_decided_in_this_method": false}, "notes_on_the_results": {"notes": ["Within 1.5 eV of the Fermi level the density of states, per eV and atom and averaged over about 0.1 eV, is highest (2.53) at the lower end of that range. Within 1.5 eV of the Fermi level it is lowest (0.000) at the upper end of that range.", "The remaining notes are on the crystal's structure and ground state.", "The magnetic order is undecided, since the lowest states are too close to rank with confidence.", "The Zn ions lie on a symmetry axis and, by a rough count from the net moment, may have their d level partly filled. Uniform strains that split it led to no clearly lower state, but no run started from a Jahn–Teller distortion that alternates from ion to ion. So r²SCAN could have missed a gap that needs such a distortion, or an order of the orbitals or charges.", "The ground state's Fermi level lies about 0.2 eV below a gap of about 5.7 eV, with 1 hole between them for every 15 atoms."]}, "run_times": {"this_property": ["Our DFT code, r²SCAN single point with density of states (15 atoms, 245 k-points, 1,521-point k-mesh for the density of states, spin-polarised): 61 s on 16 vCPUs (Intel Xeon)."]}}